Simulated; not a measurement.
{"formula": "Ba4Ir2O9", "space_group": "P-3m1", "property": "Bader charges", "method": {"name": "r²SCAN, with Bader's analysis of the density", "program": "our DFT code", "known_error": "In our tests on over 100 crystals, our DFT code's and VASP's mean charges of an element differed by 0.01 e in the median, and by about 0.3 e at most, in perchlorates, where our DFT code's match a calculation with all the electrons."}, "notes": ["Sites are numbered by element in the order of the structure's list, and are given only where an element's atoms differ by 0.05 e or more.", "A Bader charge is not an oxidation state: in a salt it's usually smaller, and in an alloy it also counts how the atoms share the space.", "Our own script averages the atoms' charges, and gives any maximum of the density on a bond between two like atoms of a non-metal or metalloid to those atoms.", "Electrons between the atoms, as in an electride, count as an atom's unless the density has a maximum there.", "The values leave out spin–orbit coupling.", "The remaining notes are on the crystal's structure and ground state.", "Without a U, r²SCAN can turn an insulating oxide or halide with moments into a metal.", "The magnetic orders were compared without spin–orbit coupling, which is strong on Ir, and can change which is lowest.", "r²SCAN can give a metal moments that are too large, or that the real one lacks, and can choose the wrong order."], "caution": "The crystal's structure or ground state is in some doubt; see the notes after the results.", "structure": {"cell": {"a": 5.855, "c": 8.04}, "sites": [["Ba", "1a", 0, 0, 0], ["Ba", "1b", 0, 0, 0.5], ["Ba", "2d", "1/3", "2/3", 0.2744], ["Ir", "2d", "1/3", "2/3", 0.8539], ["O", "3e", 0.5, 0, 0], ["O", "6i", 0.1791, 0.8209, 0.7198]], "relaxed_in": "r²SCAN", "starting_structure": "a calculated one, made by putting other elements into a structure from the Materials Project or the Crystallography Open Database and relaxing it with the learned potential PET-OMat"}, "values": {"mean_charges_e": {"Ba": 1.58, "Ir": 1.99, "O": -1.14}, "charges_of_unlike_sites_e": {"Ba1": 1.6, "Ba2": 1.55, "Ba3": 1.59}, "mean_basin_volumes_Å3": {"Ba": 23.7, "Ir": 11.2, "O": 13.5}}, "ground_state": {"method": "r²SCAN", "program": "our DFT code", "energy_above_hull_meV_per_atom": 24, "magnetic_order": "ferromagnetic", "kind_of_order_is_decided_in_this_method": false}, "notes_on_the_results": {"notes": ["The remaining notes are on the crystal's structure and ground state.", "The magnetic order is undecided, since the lowest states are too close to rank with confidence.", "The Ir ions lie on a symmetry axis and, by a rough count from the net moment, may have their d level partly filled, and no run started from a Jahn–Teller distortion that alternates from ion to ion. So r²SCAN could have missed a gap that needs such a distortion, or an order of the orbitals or charges.", "Spin–orbit coupling takes the ground state's density of states at the Fermi level from 0.17 to 0.21 per eV per atom.", "By the formula's charges, its Ir has four 5d electrons, and in an octahedron spin–orbit coupling usually leaves such an ion with no moment (J = 0). So the real crystal may well have no moments on Ir, and no order of them. In our tests K₂OsBr₆ and Ba₂YIrO₆ kept their moments even with the coupling, though both are really non-magnetic (Warzanowski et al., doi:10.1103/PhysRevB.108.125120, 2023; and Hammerath et al., arXiv:1707.06027, 2017)."]}, "run_times": {"this_property": ["Our DFT code, r²SCAN single point with Bader charges (15 atoms, 576 k-points, spin-polarised): 24 s on 16 vCPUs (AMD EPYC)."]}}